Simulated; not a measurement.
{"formula": "C2H4CdN8O2", "space_group": "P-1", "property": "electric field gradients and quadrupole couplings", "method": {"name": "r²SCAN+rVV10", "program": "dft", "known_error": "In our tests on 74 crystals, 83 quadrupole couplings of various elements lay typically 10% from the measured ones, and within 25% four times in five, though small ones can be far off."}, "notes": ["The gradients are for atoms at rest. Vzz is the tensor's principal value of largest size. A coupling is the size of eQVzz/h, for the isotope's tabulated quadrupole moment Q (Stone, IAEA, INDC(NDS)-0833, 2021). A site's number counts its element's sites in the structure's order.", "Our tests had no ²H, and no ¹⁴N in a molecule. Where water or a CH₃, NH₃ or NH₄ group turns, a measured coupling is an average, and can be far smaller.", "The remaining notes are on the crystal's structure and ground state.", "The gap in r²SCAN+rVV10 is typically 20 to 30% too narrow, by our tests."], "caution": "Some of these results are doubtful; see the notes after them.", "structure": {"cell": {"a": 6.518, "b": 8.926, "c": 13.06, "alpha": 75.16, "beta": 81.02, "gamma": 68.21}, "sites": [["Cd", "2i", 0.2316, 0.4733, 0.2798], ["Cd", "2i", 0.2362, 0.9959, 0.2104], ["C", "2i", 0.2355, 0.642, 0.0382], ["C", "2i", 0.2417, 0.4796, 0.0364], ["C", "2i", 0.2603, 0.9807, 0.4533], ["C", "2i", 0.2649, 0.8175, 0.4552], ["O", "2i", 0.1465, 0.4175, 0.6959], ["O", "2i", 0.1464, 0.9507, 0.7475], ["O", "2i", 0.3687, 0.1153, 0.812], ["O", "2i", 0.3789, 0.6167, 0.7525], ["N", "2i", 0.2204, 0.6863, 0.13], ["N", "2i", 0.2239, 0.3714, 0.1262], ["N", "2i", 0.2248, 0.8395, 0.1013], ["N", "2i", 0.2369, 0.2378, 0.0945], ["N", "2i", 0.2407, 0.8852, 0.9976], ["N", "2i", 0.2477, 0.1987, 0.4951], ["N", "2i", 0.2479, 0.7627, 0.9553], ["N", "2i", 0.249, 0.0456, 0.5362], ["N", "2i", 0.2557, 0.5755, 0.5], ["N", "2i", 0.2569, 0.2241, 0.3916], ["N", "2i", 0.2622, 0.2637, 0.9905], ["N", "2i", 0.2584, 0.6978, 0.5398], ["N", "2i", 0.266, 0.4158, 0.9514], ["N", "2i", 0.2608, 0.6196, 0.3966], ["N", "2i", 0.2642, 0.0895, 0.362], ["N", "2i", 0.2668, 0.7722, 0.3651], ["H", "2i", 0.1875, 0.9786, 0.67], ["H", "2i", 0.1994, 0.4282, 0.6209], ["H", "2i", 0.228, 0.3051, 0.7341], ["H", "2i", 0.2296, 0.8327, 0.7724], ["H", "2i", 0.315, 0.6276, 0.6864], ["H", "2i", 0.2901, 0.0453, 0.8019], ["H", "2i", 0.3269, 0.5397, 0.8087], ["H", "2i", 0.3243, 0.1335, 0.8847]], "relaxed_in": "r²SCAN+rVV10", "starting_structure": "a measured one from the Crystallography Open Database"}, "values": {"sites": {"Cd1": {"Vzz_1e21_V_per_m2": -3.66, "asymmetry": 0.41}, "Cd2": {"Vzz_1e21_V_per_m2": 5.89, "asymmetry": 0.84}, "C1": {"Vzz_1e21_V_per_m2": -1.07, "asymmetry": 0.94}, "C2": {"Vzz_1e21_V_per_m2": -1.2, "asymmetry": 0.83}, "C3": {"Vzz_1e21_V_per_m2": -1.2, "asymmetry": 0.99}, "C4": {"Vzz_1e21_V_per_m2": -1.07, "asymmetry": 0.99}, "O1": {"Vzz_1e21_V_per_m2": -13.1, "asymmetry": 0.71, "isotope": "17O", "quadrupole_coupling_size_MHz": 8.13, "highest_NQR_line_MHz": 2.26}, "O2": {"Vzz_1e21_V_per_m2": -10.2, "asymmetry": 0.97, "isotope": "17O", "quadrupole_coupling_size_MHz": 6.28, "highest_NQR_line_MHz": 1.67}, "O3": {"Vzz_1e21_V_per_m2": -11.2, "asymmetry": 0.92, "isotope": "17O", "quadrupole_coupling_size_MHz": 6.95, "highest_NQR_line_MHz": 1.86}, "O4": {"Vzz_1e21_V_per_m2": -11.7, "asymmetry": 0.92, "isotope": "17O", "quadrupole_coupling_size_MHz": 7.27, "highest_NQR_line_MHz": 1.95}, "N1": {"Vzz_1e21_V_per_m2": -6.44, "asymmetry": 0.84, "Vzz_axis": "at 38° to its shortest bond (to C)", "isotope": "14N", "quadrupole_coupling_size_MHz": 3.18, "highest_NQR_line_MHz": 3.06}, "N2": {"Vzz_1e21_V_per_m2": -6.88, "asymmetry": 0.73, "Vzz_axis": "at 66° to its shortest bond (to N)", "isotope": "14N", "quadrupole_coupling_size_MHz": 3.4, "highest_NQR_line_MHz": 3.17}, "N3": {"Vzz_1e21_V_per_m2": 6.65, "asymmetry": 0.88, "Vzz_axis": "at 39° to its shortest bond (to N)", "isotope": "14N", "quadrupole_coupling_size_MHz": 3.29, "highest_NQR_line_MHz": 3.19}, "N4": {"Vzz_1e21_V_per_m2": 6.51, "asymmetry": 0.94, "Vzz_axis": "at 37° to its shortest bond (to N)", "isotope": "14N", "quadrupole_coupling_size_MHz": 3.22, "highest_NQR_line_MHz": 3.17}, "N5": {"Vzz_1e21_V_per_m2": -9.41, "asymmetry": 0.4, "Vzz_axis": "at 55° to its shortest bond (to N)", "isotope": "14N", "quadrupole_coupling_size_MHz": 4.65, "highest_NQR_line_MHz": 3.96}, "N6": {"Vzz_1e21_V_per_m2": -9.36, "asymmetry": 0.43, "Vzz_axis": "at 54° to its shortest bond (to N)", "isotope": "14N", "quadrupole_coupling_size_MHz": 4.63, "highest_NQR_line_MHz": 3.97}, "N7": {"Vzz_1e21_V_per_m2": -8.86, "asymmetry": 0.36, "Vzz_axis": "at 63° to its shortest bond (to N)", "isotope": "14N", "quadrupole_coupling_size_MHz": 4.38, "highest_NQR_line_MHz": 3.68}, "N8": {"Vzz_1e21_V_per_m2": -7.66, "asymmetry": 0.55, "Vzz_axis": "at 41° to its shortest bond (to C)", "isotope": "14N", "quadrupole_coupling_size_MHz": 3.78, "highest_NQR_line_MHz": 3.36}, "N9": {"Vzz_1e21_V_per_m2": -8.74, "asymmetry": 0.53, "Vzz_axis": "at 54° to its shortest bond (to N)", "isotope": "14N", "quadrupole_coupling_size_MHz": 4.32, "highest_NQR_line_MHz": 3.82}, "N10": {"Vzz_1e21_V_per_m2": -6.6, "asymmetry": 1.0, "isotope": "14N", "quadrupole_coupling_size_MHz": 3.26, "highest_NQR_line_MHz": 3.26}, "N11": {"Vzz_1e21_V_per_m2": -8.61, "asymmetry": 0.57, "Vzz_axis": "at 55° to its shortest bond (to N)", "isotope": "14N", "quadrupole_coupling_size_MHz": 4.25, "highest_NQR_line_MHz": 3.8}, "N12": {"Vzz_1e21_V_per_m2": -7.99, "asymmetry": 0.49, "Vzz_axis": "at 41° to its shortest bond (to C)", "isotope": "14N", "quadrupole_coupling_size_MHz": 3.95, "highest_NQR_line_MHz": 3.44}, "N13": {"Vzz_1e21_V_per_m2": -8.11, "asymmetry": 0.47, "Vzz_axis": "at 64° to its shortest bond (to N)", "isotope": "14N", "quadrupole_coupling_size_MHz": 4.01, "highest_NQR_line_MHz": 3.48}, "N14": {"Vzz_1e21_V_per_m2": -6.82, "asymmetry": 0.93, "Vzz_axis": "at 52° to its shortest bond (to N)", "isotope": "14N", "quadrupole_coupling_size_MHz": 3.37, "highest_NQR_line_MHz": 3.31}, "N15": {"Vzz_1e21_V_per_m2": -6.58, "asymmetry": 0.8, "Vzz_axis": "at 38° to its shortest bond (to C)", "isotope": "14N", "quadrupole_coupling_size_MHz": 3.25, "highest_NQR_line_MHz": 3.09}, "N16": {"Vzz_1e21_V_per_m2": -6.92, "asymmetry": 0.72, "Vzz_axis": "at 39° to its shortest bond (to C)", "isotope": "14N", "quadrupole_coupling_size_MHz": 3.42, "highest_NQR_line_MHz": 3.18}, "H1": {"Vzz_1e21_V_per_m2": 2.76, "asymmetry": 0.11, "isotope": "2H", "quadrupole_coupling_size_MHz": 0.191, "highest_NQR_line_MHz": 0.149}, "H2": {"Vzz_1e21_V_per_m2": 3.47, "asymmetry": 0.12, "isotope": "2H", "quadrupole_coupling_size_MHz": 0.24, "highest_NQR_line_MHz": 0.187}, "H3": {"Vzz_1e21_V_per_m2": 3.25, "asymmetry": 0.13, "isotope": "2H", "quadrupole_coupling_size_MHz": 0.225, "highest_NQR_line_MHz": 0.176}, "H4": {"Vzz_1e21_V_per_m2": 3.41, "asymmetry": 0.07, "isotope": "2H", "quadrupole_coupling_size_MHz": 0.236, "highest_NQR_line_MHz": 0.181}, "H5": {"Vzz_1e21_V_per_m2": 3.37, "asymmetry": 0.08, "isotope": "2H", "quadrupole_coupling_size_MHz": 0.233, "highest_NQR_line_MHz": 0.179}, "H6": {"Vzz_1e21_V_per_m2": 3.23, "asymmetry": 0.1, "isotope": "2H", "quadrupole_coupling_size_MHz": 0.223, "highest_NQR_line_MHz": 0.173}, "H7": {"Vzz_1e21_V_per_m2": 3.42, "asymmetry": 0.09, "isotope": "2H", "quadrupole_coupling_size_MHz": 0.236, "highest_NQR_line_MHz": 0.183}, "H8": {"Vzz_1e21_V_per_m2": 3.33, "asymmetry": 0.09, "isotope": "2H", "quadrupole_coupling_size_MHz": 0.23, "highest_NQR_line_MHz": 0.178}}}, "ground_state": {"method": "r²SCAN+rVV10", "program": "dft", "energy_above_hull_meV_per_atom": 214, "magnetic_order": "none"}, "notes_on_the_results": {"notes": ["By Löwdin's projections, N5's p orbital along the axis of Vzz holds 1.49 electrons, and the two across it 1.05 each on average; N6's p orbital along the axis of Vzz holds 1.49 electrons, and the two across it 1.05 each on average; N7's p orbital along the axis of Vzz holds 1.55 electrons, and the two across it 1.11 each on average. These counts move charge from anions to cations, so they compare only between sites with like neighbours, and to about 0.03 electron. In our tests such counts followed large changes of a gradient, but not always those of about 10%.", "Where the asymmetry is near 1, Vzz's sign and axis say little."]}, "run_times": {"this_property": ["r²SCAN+rVV10 single point with electric field gradients (68 atoms, 72 k-points): 37 s on 16 vCPUs (AMD EPYC).", "r²SCAN+rVV10 single point (68 atoms, 72 k-points): 81 s on 16 vCPUs (AMD EPYC).", "Together these used 31 vCPU-minutes."]}}